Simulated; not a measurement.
{"formula": "Cu2HgSiTe2Se2", "space_group": "C2", "property": "lattice thermal conductivity", "of": {"temperature_K": 600}, "method": {"name": "the phonons' Boltzmann equation with three-phonon, four-phonon and isotope scattering, and wave-like tunnelling between branches, on forces from r²SCAN+rVV10", "program": "The DFT code, phono3py 4.13 and FourPhonon 1.3, with our own scripts for the force constants", "known_error": "In our tests near 300 K, some in PBEsol, crystals that were too anharmonic for this method or had imaginary modes came out at 0.3 to 4 times the measured value."}, "notes": ["Te and Se are ordered here on sites with like surroundings, over which a real sample may mix them at random. The conductivity is the ordered model's. Scattering by disorder is left out, so the disordered alloy's may be several times lower, above all where it mixes unlike masses.", "Wavevectors q are in the reciprocal axes of the conventional cell.", "The values leave out spin–orbit coupling.", "The remaining notes are on the crystal's structure and ground state.", "r²SCAN+rVV10 puts Cu's and Ag's filled d levels too high, so such a compound's gap is typically 0.6 to 1.1 eV too narrow, and can close."], "caution": "Some of these results are doubtful; see the notes after them.", "values": {"conductivity_W_per_m_K": null}, "structure": {"cell": {"a": 12.661, "b": 5.932, "c": 5.909, "beta": 116.7}, "sites": [["Cu", "4c", 0.2499, 0, 0.2774], ["Hg", "2a", 0, 0.507, 0], ["Si", "2b", 0, 0.0332, 0.5], ["Te", "4c", 0.1391, 0.7859, 0.8607], ["Se", "4c", 0.1297, 0.2366, 0.4011]], "relaxed_in": "r²SCAN+rVV10", "starting_structure": "a calculated one from the Open Quantum Materials Database"}, "ground_state": {"method": "r²SCAN+rVV10", "program": "dft", "energy_above_hull_meV_per_atom": 31, "magnetic_order": "none"}, "notes_on_the_results": {"notes": ["The conductivity isn't settled, since in displacements as large as thermal motion's at 600 K the cubic forces are 32.1% of the harmonic ones, and we trust force constants of the lattice at rest only up to 30%. Its phonons' widths are on average 8.0% of their frequencies. The fitted force constants give no imaginary phonon.", "The solution itself came to 0.72 W/(m K), as a mean over directions. That and the figures below may be far off, and count as no values. In our tests, crystals that were too anharmonic mostly came out at 0.4 to 0.9 times their measured conductivities, but CuI at 4 times. The force constants were fitted to the forces in 178 randomly displaced supercells, without the long-range forces of Born charges, for which the crystal's gap in r²SCAN+rVV10 is too narrow.", "By direction, the solution came to 0.69 W/(m K) along a, 0.77 along b and 0.80 along c, and its principal values are 0.57, 0.77 and 0.82. The lowest lies 16° from the normal to b and c.", "The heat capacity is 1.65 MJ/(m³ K). In displacements as large as classical thermal motion's, the cubic forces are 32% of the harmonic ones. The strongest bonds set that figure, which says little of a loosely held atom. Over all the modes, most of which carry little heat, the phonons' widths are on average 8.0% of their frequencies, and would be 5.0% without four-phonon scattering. Four-phonon collisions make 34% of the scattering of those that carry the heat.", "Half of the heat is carried by phonons below 21 cm⁻¹, and nine tenths below 79, in a spectrum that reaches 397 and whose widest gap runs from 201 to 340. Half is carried by free paths of over 22 nm, in modes that hold 0.32% of the heat capacity. Half is carried by phonons that are faster than 1.7 km/s, and half by those that live longer than 14 ps. These medians follow whichever modes still carry the heat, so more scattering can raise them.", "By frequency, in steps of 20 cm⁻¹ from zero, the shares of the heat are 44, 24, 14, 8, 4 and 3%, with 2% above 120. By branch, counted from the lowest at each wavevector, the first 6 carry 33, 24, 11, 7, 7 and 2%, and the other 18 together 16%.", "These are the 8 modes with the largest shares of the heat on this mesh of 1,430 wavevectors, each with its number of equivalent wavevectors, its frequency, speed and lifetime, and their joint share: branch 1 at q = (0, 0, 1/13), ×2, 8 cm⁻¹, 2.1 km/s, 130 ps, 5.0%; branch 1 at q = (0, 1/11, 0), ×2, 11 cm⁻¹, 2.2 km/s, 98 ps, 4.3%; branch 2 at q = (0, 1/11, 1/13), ×4, 14 cm⁻¹, 2.1 km/s, 48 ps, 3.1%; branch 3 at q = (1/5, 0, 0), ×2, 20 cm⁻¹, 3.2 km/s, 27 ps, 2.6%; branch 1 at q = (1/5, 0, −1/13), ×2, 7 cm⁻¹, 1.5 km/s, 110 ps, 2.3%; branch 2 at q = (0, 0, 1/13), ×2, 10 cm⁻¹, 2.0 km/s, 58 ps, 1.9%; branch 3 at q = (1/5, 0, −1/13), ×2, 22 cm⁻¹, 3.5 km/s, 16 ps, 1.9%; branch 1 at q = (0, 1/11, 1/13), ×4, 11 cm⁻¹, 1.5 km/s, 52 ps, 1.9%. The modes nearest Γ also stand for the longer waves that the mesh misses, so their shares, and those of the lowest frequencies, depend on the mesh. The four-phonon rates are sampled at random, so the lifetime and share of a mode that is scattered mostly that way can be far off.", "It would be 53% higher without four-phonon scattering, the same with one isotope of each element, and the same by relaxation times, which treat every collision as resisting the flow. Tunnelling between modes gives 19% of it, or 0.13 W/(m K), which is left out of the shares of the heat above. Our own correction for the longest sound waves, which phono3py's mesh samples poorly, gives 13% of the conductivity. In grains of 100 nm, whose walls scatter every phonon, it is 0.55 W/(m K), or 76% as much. Of the heat in those grains, tunnelling aside, half is carried below 30 cm⁻¹ and nine tenths below 95, and the lowest three branches carry 56%. With the bulk crystal's tunnelling, the conductivity within such a grain is 0.52 W/(m K) along a, 0.60 along b and 0.60 along c. Tunnelling isn't calculated again for the mean values without four-phonon scattering, with one isotope of each element and in grains, but is held at 0.13 W/(m K).", "By the fitted force constants, the lowest optical mode at Γ is 33 cm⁻¹, with 49% of its kinetic energy on Hg, 21% on Te, 19% on Cu and 10% on Se; and the lowest mode of the waves that double the cell, at the zone-boundary point q = (1, 0, 0), is 29 cm⁻¹, with 73% of its kinetic energy on Hg, 11% on Te and 11% on Se. Under 40 cm⁻¹ the fit can be off by tens of cm⁻¹, and can hide a weak instability.", "At 600 K its phonons are strongly damped. Heat then also shifts their frequencies, which is left out, and can change the value by a third or more.", "A separate calculation of its harmonic spectrum, by frozen waves, found no imaginary mode at its own wavevectors."]}, "run_times": {"this_property": ["Drawing of randomly displaced supercells: 1 s on 4 vCPUs (AMD EPYC).", "r²SCAN+rVV10 single point, 182 runs: from 17 s (24 atoms, 36 k-points) to 2.0 min (40 atoms, 3×3×3 k-mesh) on 16 vCPUs, summing to 1.8 h.", "phono3py and FourPhonon, phonon Boltzmann transport with three-phonon scattering and randomly sampled four-phonon processes, after a fit of force constants to given forces (8 atoms, 1,430 three-phonon q-points): 4.8 min on 16 vCPUs (Intel Xeon).", "Together these used 31 vCPU-hours."]}}